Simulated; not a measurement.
{"formula": "ScHfFeNi", "space_group": "P4mm", "property": "orbital make-up of the electronic states", "method": {"name": "r²SCAN, with Löwdin's projections of the states", "program": "our DFT code", "known_error": "In our tests on 61 crystals, our DFT code and VASP agreed within 0.05 eV on a centre and 1 point on a share nine times in ten, but another choice of orbitals often changes a share by 10 to 60% of itself, and typically moves a centre by 0.1 eV, or by 0.3 for an early metal's d and 0.7 for a metal's p."}, "notes": ["Our DFT code projects the states on free atoms' orbitals, made orthogonal by Löwdin's method, and our own script averages over energy, so counts and shares are approximate.", "A shell's centre is the mean energy of the middle 80% of its filled states, over all its element's atoms, and its marks are the means around their 10% and 90% points. Its count includes its share of the bonds, so a formally empty shell has one too.", "Energies are from the Fermi level, and states are counted down to −12 eV, or −17 for Sc 3d and Hf 5d. A shell may have gaps between its marks, so its centre is a mean and needn't be a level. Weight in a distant band can pull a mark far out, and the centre too.", "Densities of states are of both spins, and are converged to about 5%, except beside narrow peaks and in dips. Those at the Fermi level are averaged over about 0.1 eV, so beside a steep edge they take in its tail.", "The rest of the states lies in shells that aren't named, such as most elements' outer s, or in no orbital, as between the atoms. Most metals' empty p shells aren't projected on, so their neighbours' counts and shares take in part of that weight.", "The d shell of Sc is wide enough to take in part of the neighbours' states, so its weight in the filled states and at the Fermi level can be too high.", "These states are calculated without spin–orbit coupling, which would split Hf 5d.", "The remaining notes are on the crystal's structure and ground state.", "r²SCAN puts the magnetic metals Cr, Fe and Co too low in energy beside many of their compounds, so one that has been made can seem unstable, most of all where that element is among its competing phases.", "A non-collinear magnetic order, of which none was calculated, may be lower.", "r²SCAN can give a metal moments that are too large, or that the real one lacks, and can choose the wrong order."], "caution": "The crystal's structure or ground state is in some doubt; see the notes after the results.", "structure": {"cell": {"a": 3.154, "c": 6.284}, "sites": [["Sc", "1a", 0, 0, 0], ["Hf", "1a", 0, 0, 0.4903], ["Fe", "1b", 0.5, 0.5, 0.2584], ["Ni", "1b", 0.5, 0.5, 0.7383]], "relaxed_in": "r²SCAN", "starting_structure": "a calculated one from the Alexandria database"}, "values": {"filled_shells": {"Sc 3d": {"electrons_per_atom": 1.9, "centre_eV": -1.94, "lower_mark_eV": -3.7, "upper_mark_eV": -0.6}, "Hf 5d": {"electrons_per_atom": 3.2, "centre_eV": -2.53, "lower_mark_eV": -4.2, "upper_mark_eV": -0.8}, "Fe 3d": {"electrons_per_atom": 7.0, "centre_eV": -1.51, "lower_mark_eV": -2.9, "upper_mark_eV": -0.6}, "Ni 3d": {"electrons_per_atom": 8.8, "centre_eV": -2.27, "lower_mark_eV": -3.2, "upper_mark_eV": -1.2}}, "states_at_the_fermi_level_per_eV_per_atom": 0.47, "mean_states_per_eV_per_atom_in_ranges_from_the_fermi_level": {"−1.5 to 0 eV": 1.2, "−0.3 to 0 eV": 0.49, "0 to 0.3 eV": 0.47, "0 to 1.5 eV": 0.79}, "shares_at_the_fermi_level_percent": {"Fe 3d": 20, "Hf 5d": 19, "Sc 3d": 18, "Ni 3d": 18, "the rest": 24}, "states_at_the_fermi_level_per_eV_per_atom_of_its_element": {"Sc 3d": 0.34, "Hf 5d": 0.35, "Fe 3d": 0.38, "Ni 3d": 0.33}}, "ground_state": {"method": "r²SCAN", "program": "our DFT code", "energy_above_hull_meV_per_atom": 96, "magnetic_order": "antiferromagnetic"}, "notes_on_the_results": {"notes": ["Within 1.5 eV of the Fermi level the density of states, per eV and atom and averaged over about 0.1 eV, is highest (2.08) at the lower end of that range. Within 1.5 eV of the Fermi level it is lowest (0.44) at +0.10 eV.", "The remaining notes are on the crystal's structure and ground state.", "In its magnetic order, a distortion strains the crystal by up to 0.6%, which is averaged out in the structure that is given."]}, "run_times": {"this_property": ["Our DFT code, r²SCAN single point with density of states (16 atoms, 198 k-points, 1,386-point k-mesh for the density of states, spin-polarised): 3.6 min on 16 vCPUs (AMD EPYC)."]}}